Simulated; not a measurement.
{"material": "amorphous Al₂O₃", "defect": "Cl in place of O", "method": "These results are calculated by density functional theory, in the hybrid HSE06 unless a key names another functional. The film is modelled by 6 periodic cells, with no surface, which were chosen from 8 for a low energy and a wide gap. First the learned potential PET-MAD-S 1.6 quenched them from the melt at about 60 K/ps, with springs to keep hot anions from pairing. r²SCAN then aged each by keeping whichever of over 100 local disturbances lowered it, and r²SCAN+rVV10 relaxed it to zero stress. Plain r²SCAN then relaxed its atoms once more. Each site is a random O atom of a cell. The film only relaxes about the defect, and isn't melted or annealed with it, so an impurity that was there during growth may be bonded otherwise. Our plane-wave PAW DFT code relaxed each charge at fixed volume and spin, first in r²SCAN (500 eV) from distorted starts and from the neighbouring charges' structures, and then in HSE06 (450 eV) from the best of those, at the k-point (¼, ¼, ¼), with Γ too for the band edges. Spin–orbit coupling and zero-point motion are left out. Charged cells have Kumagai and Oba's correction, and vertical levels that of Gake et al., both in our own code, with the film's dielectric constants from perturbation theory in r²SCAN, at Γ in one to three of its cells.", "known_error": "In our tests, mostly on vacancies, H and main-group guests in oxides and nitrides, a site's thermodynamic level in HSE06 moved by 0.05 eV in VASP at the same structures (root mean square), by 0.2 in a cell four times as large, and by 0.2 with 60% more starts, which moved a mean of six sites by 0.1. Most hardly moved, and a few by 1 eV or more. Those starts moved HSE06's vertical levels by 0.4 eV, and formation energies in both HSE06 and r²SCAN by 0.2, apart from two sites in Si₃N₄. Where we compared them, HSE06's gaps of such cells lay from about 1.5 eV under measured ones (SiO₂ and AlN) to about 1 over (Nb₂O₅), so whether a level near an edge is in a real film's gap isn't settled.", "check_against_measurements": "In HSE06, eleven vertical levels in amorphous oxides were 0.9 eV from measured absorption, photoemission and detrapping energies (root mean square), which misses our bar of 0.6, though an absorption also has the attraction that these leave out. The error in a change was 1.2 eV, against 2.1 for predicting none. HSE06's thermodynamic levels in two silicate glasses failed against redox potentials in melts: under 80% of pairs were in order, and changes were worse than predicting none. A melt compensates each charge and these cells don't, and the errors follow the defect's charge, by about 1 eV for each unit.", "warnings": [], "definitions": "A level is the Fermi level at which two relaxed charges are equal in energy, whatever barrier lies between them. A vertical level keeps the atoms of its first charge, and has no attraction between electron and hole. Each method's edges are its own highest filled and lowest empty levels of the same cell with nothing added. They can be tail states, and they and the film's own traps can lie on the miscoordinated atoms that a fast quench leaves. U is the level at which a charge gains an electron less that at which it loses one. It is given only at sites where every carrier is on or beside the defect, so its mean needn't be the difference of the mean levels. A carrier counts as spread if under about half of it lies in a sphere of 15 atoms' volume. So small a cell can't hold a shallow, hydrogen-like state. A state with no unpaired electron is spin-restricted. Each method has its own state of each charge, which is the lowest that it found, except that one with a spread carrier has to be 0.7 eV lower to count, and one with a carrier trapped elsewhere 0.5 eV. Charges that weren't tried can be lower, as the film itself can trap further carriers. A bond is any contact within 0.45 Å of the covalent radii's sum that no third atom bridges at over 80°. Formation energies have the Fermi level at the method's own valence edge, and exchange atoms with Cl₂ molecules and O₂ molecules. They leave out what the glass itself gained, where undoing the defect shows a gain. An atom's spin or share is that in its Voronoi cell.", "charges_tried": ["+1", "0", "−1"], "site": "5 of 6", "place_angstrom": [2.06, 6.72, 9.09], "bonds_of_the_O_that_was_there_in_r2scan": "Al at 1.84, Al at 1.87, Al at 1.90, Al at 2.19 Å", "the_host_cells_atoms_by_number_of_bonds_in_r2scan": {"Al": {"4": 24, "5": 18, "6": 2}, "O": {"2": 4, "3": 58, "4": 4}}, "structure_before_relaxing_made_from_the_r2scan_host": {"lattice_angstrom": [[10.76, 0.053, -0.124], [0.053, 10.451, 0.085], [-0.123, 0.085, 10.452]], "positions_angstrom": {"Al1": [5.57, 2.21, 2.63], "Al2": [6.56, 7.58, 10.44], "Al3": [8.26, 2.24, 7.97], "Al4": [1.29, 0.27, 4.81], "Al5": [3.82, 8.8, 1.04], "Al6": [1.55, 2.89, 6.32], "Al7": [9.18, 9.46, 0.87], "Al8": [4.74, 8.93, 8.48], "Al9": [1.46, 7.59, 5.53], "Al10": [5.71, 5.03, 8.74], "Al11": [4.79, 2.95, 6.31], "Al12": [0.52, 2.79, 3.82], "Al13": [7.01, 4.79, 1.19], "Al14": [9.42, 7.19, 7.05], "Al15": [5.37, 8.27, 4.06], "Al16": [2.75, 3.85, 2.06], "Al17": [10.48, 10.25, 8.64], "Al18": [10.44, 5.08, 5.86], "Al19": [2.83, 6.94, 2.74], "Al20": [4.54, 10.47, 5.92], "Al21": [7.46, 10.22, 8.78], "Al22": [10.41, 4.63, 1.31], "Al23": [8.62, 9.51, 6.16], "Al24": [3.4, 6.16, 10.21], "Al25": [3.14, 4.82, 4.74], "Al26": [3.12, 3.59, 9.37], "Al27": [5.78, 2.25, 10.0], "Al28": [2.93, 1.21, 8.31], "Al29": [8.92, 5.18, 9.27], "Al30": [6.13, 7.31, 6.44], "Al31": [8.54, 0.95, 3.16], "Al32": [6.01, 5.14, 3.85], "Al33": [3.06, 6.56, 7.48], "Al34": [6.32, 10.14, 1.97], "Al35": [1.05, 0.19, 1.58], "Al36": [1.97, 8.87, 8.66], "Al37": [7.49, 4.44, 6.65], "Al38": [0.41, 7.01, 9.93], "Al39": [7.26, 1.35, 5.45], "Al40": [3.32, 0.72, 3.01], "Al41": [8.61, 3.69, 3.66], "Al42": [7.81, 7.52, 2.64], "Al43": [0.09, 2.44, 9.64], "Al44": [0.0, 8.19, 3.4], "O45": [5.49, 1.46, 5.67], "O46": [1.37, 1.04, 3.14], "O47": [6.76, 8.82, 3.2], "O48": [6.01, 1.39, 1.1], "O49": [0.59, 1.65, 5.54], "O50": [2.71, 6.13, 5.79], "O51": [1.42, 7.17, 3.69], "O52": [3.29, 5.27, 3.04], "O53": [8.05, 2.66, 6.27], "O54": [7.42, 4.56, 4.71], "O55": [8.45, 0.11, 4.7], "O56": [7.04, 1.45, 9.08], "O57": [8.14, 3.91, 8.41], "O58": [0.55, 8.76, 9.71], "O59": [2.18, 8.19, 7.05], "O60": [5.66, 6.67, 4.78], "O61": [8.12, 8.06, 0.96], "O62": [5.58, 8.93, 0.88], "O63": [3.78, 5.03, 8.49], "O64": [10.69, 9.37, 1.88], "O65": [9.83, 6.63, 8.74], "O66": [9.94, 9.14, 7.24], "O67": [5.09, 0.41, 3.1], "O68": [5.96, 3.98, 10.24], "O69": [1.73, 2.61, 9.02], "O70": [7.2, 2.04, 3.66], "O71": [0.63, 9.15, 4.82], "O72": [3.06, 0.19, 4.79], "O73": [4.6, 7.49, 7.51], "O74": [3.69, 2.42, 2.53], "O75": [8.96, 9.92, 9.63], "O76": [0.31, 1.04, 0.32], "O77": [3.44, 9.02, 9.66], "O78": [9.87, 1.58, 8.32], "O79": [6.56, 5.89, 7.41], "O80": [1.49, 0.12, 8.21], "O81": [6.68, 6.2, 2.35], "O82": [2.82, 10.17, 1.64], "O83": [3.09, 4.43, 0.42], "O84": [3.17, 2.38, 6.88], "O85": [5.46, 9.03, 5.64], "O86": [3.96, 8.22, 3.06], "O87": [7.87, 7.94, 6.38], "O88": [8.11, 0.08, 1.75], "O89": [8.69, 4.37, 1.95], "O90": [10.12, 4.03, 10.1], "O91": [0.2, 6.18, 1.0], "O92": [7.58, 5.92, 10.23], "O93": [5.14, 6.53, 10.01], "O94": [4.21, 10.43, 7.67], "O95": [2.98, 7.2, 1.03], "O96": [8.94, 5.47, 6.64], "O97": [10.19, 4.22, 4.36], "O98": [4.72, 4.14, 5.0], "O99": [0.75, 4.2, 7.04], "O100": [7.59, 0.22, 7.0], "O101": [0.03, 6.78, 6.06], "O102": [9.26, 7.51, 3.5], "O103": [5.93, 3.94, 2.46], "O104": [5.82, 3.59, 7.51], "O105": [4.11, 2.1, 9.4], "O106": [0.99, 3.67, 2.22], "O107": [6.44, 8.82, 8.99], "O108": [2.01, 3.51, 4.68], "O109": [9.7, 2.19, 3.15], "Cl110": [2.06, 6.72, 9.09]}}, "gap_in_hse06_ev": 5.31, "gap_in_r2scan_ev": 4.22, "levels": [{"charges": "+1/0", "above_valence_edge_in_hse06_ev": 4.85, "below_conduction_edge_in_hse06_ev": 0.46, "above_valence_edge_in_r2scan_ev": 3.94, "notes_on_hse06": ["Here the spin changes on the atoms beside the Cl, and hardly on the Cl itself."]}, {"charges": "0/−1", "above_valence_edge_in_hse06_ev": 4.57, "below_conduction_edge_in_hse06_ev": 0.74, "above_valence_edge_in_r2scan_ev": 3.82, "notes_on_hse06": ["Here a carrier lies mainly on the film's atoms beyond the defect's first neighbours at charge −1, in a trap that the film has anyway or that the defect made."]}, {"charges": "+1/−1", "above_valence_edge_in_hse06_ev": 4.71, "below_conduction_edge_in_hse06_ev": 0.6, "above_valence_edge_in_r2scan_ev": 3.88, "notes_on_hse06": ["Here a carrier lies mainly on the film's atoms beyond the defect's first neighbours at charge −1, in a trap that the film has anyway or that the defect made."]}], "vertical_levels": [{"from_charge": "0", "to_charge": "+1", "above_valence_edge_in_hse06_ev": 2.47, "below_conduction_edge_in_hse06_ev": 2.84}], "states_in_hse06": [{"charge": "+1", "unpaired_electrons": 0, "lowest_of_the_charges_tried_at_fermi_levels": "below 4.71 eV", "formation_energy_in_hse06_ev": 0.97, "formation_energy_in_r2scan_ev": 1.8, "correction_included_in_hse06_ev": 0.3, "bonds_of_the_added_Cl": "Al at 2.23, Al at 2.49, Al at 2.51 Å", "other_minima": [{"uncorrected_energy_over_this_in_hse06_ev": 0.08, "unpaired_electrons": 0}], "unpaired_electrons_tried_in_either_method": [0], "starts": {"HSE06": 2, "r²SCAN": 11}, "largest_force_ev_per_angstrom": 0.039, "relaxed_positions_of_atoms_that_moved_over_0.15_angstrom": {"Al2": [6.5, 7.72, 10.49], "Al4": [1.29, 0.23, 4.64], "Al5": [3.95, 8.56, 0.96], "Al6": [1.51, 2.77, 6.22], "Al10": [6.04, 4.82, 8.74], "Al14": [9.5, 7.33, 7.19], "Al17": [10.52, 10.43, 8.83], "Al24": [3.48, 6.09, 10.41], "Al26": [3.54, 3.59, 9.32], "Al27": [5.73, 2.15, 10.12], "Al29": [8.81, 5.25, 9.04], "Al33": [3.35, 6.59, 7.42], "Al35": [1.14, 0.09, 1.38], "Al37": [7.63, 4.54, 6.44], "Al38": [0.07, 7.2, 10.2], "Al43": [0.24, 2.59, 9.48], "O46": [1.39, 0.95, 2.97], "O48": [6.15, 1.48, 1.26], "O49": [0.56, 1.62, 5.33], "O53": [7.82, 2.75, 6.38], "O54": [7.55, 4.68, 4.66], "O57": [7.74, 3.94, 8.5], "O59": [2.24, 8.07, 7.14], "O62": [5.61, 9.24, 0.77], "O63": [4.01, 5.45, 8.76], "O65": [9.53, 6.89, 8.93], "O68": [5.83, 3.92, 10.35], "O69": [1.94, 2.78, 8.99], "O73": [4.8, 7.55, 7.47], "O76": [0.46, 0.98, 0.06], "O77": [3.41, 8.77, 9.55], "O79": [6.44, 5.65, 7.14], "O82": [2.9, 10.03, 1.55], "O83": [3.26, 4.32, 0.45], "O84": [3.08, 2.2, 6.77], "O86": [4.02, 8.06, 2.88], "O89": [8.62, 4.31, 1.82], "O90": [10.06, 4.12, 9.93], "O91": [-0.1, 6.24, 1.18], "O92": [7.2, 5.93, 9.97], "O93": [4.91, 6.99, 10.78], "O95": [2.62, 7.13, 0.97], "O96": [9.06, 5.41, 7.01], "O99": [0.61, 3.94, 7.02], "O104": [5.07, 3.45, 7.97], "O105": [4.08, 1.84, 9.62], "Cl110": [1.46, 5.96, 8.96]}}, {"charge": "0", "unpaired_electrons": 1, "carriers": "on or beside the defect", "formation_energy_in_hse06_ev": 5.82, "formation_energy_in_r2scan_ev": 5.74, "bonds_of_the_added_Cl": "Al at 2.21, Al at 2.51, Al at 2.60 Å", "atoms_with_most_spin": [{"atom": "Al24", "spin": 0.26, "from_the_added_atom_angstrom": 2.5, "bonds": "O at 1.77, O at 1.80, O at 1.86, O at 2.07, Cl at 2.51 Å"}, {"atom": "Al33", "spin": 0.23, "from_the_added_atom_angstrom": 2.6, "bonds": "O at 1.77, O at 1.80, O at 1.87, O at 1.99, Cl at 2.60 Å"}, {"atom": "Cl110", "spin": 0.11}], "unpaired_electrons_tried_in_either_method": [1], "starts": {"HSE06": 2, "r²SCAN": 20}, "largest_force_ev_per_angstrom": 0.033, "relaxed_positions_of_atoms_that_moved_over_0.15_angstrom": {"Al33": [3.23, 6.62, 7.49], "Al38": [-0.02, 7.11, 10.09], "O65": [9.48, 6.77, 8.8], "O73": [4.72, 7.58, 7.43], "O91": [-0.09, 6.24, 1.14], "O99": [0.59, 4.01, 6.98], "Cl110": [1.3, 5.72, 8.98]}}, {"charge": "−1", "unpaired_electrons": 0, "carriers": "some trapped elsewhere in the film", "lowest_of_the_charges_tried_at_fermi_levels": "above 4.71 eV", "formation_energy_in_hse06_ev": 10.39, "formation_energy_in_r2scan_ev": 9.56, "correction_included_in_hse06_ev": 0.24, "bonds_of_the_added_Cl": "Al at 2.27, Al at 2.42 Å", "trapped_pairs": [{"what": "a pair of electrons", "mainly_on": [{"atom": "Al33", "share": 0.31, "from_the_added_atom_angstrom": 2.7, "bonds": "O at 1.78, O at 1.86, O at 1.91 Å"}, {"atom": "Al25", "share": 0.23, "from_the_added_atom_angstrom": 4.6, "bonds": "O at 1.81, O at 1.83, O at 1.84, O at 1.93 Å"}, {"atom": "O50", "share": 0.11, "from_the_added_atom_angstrom": 4.4, "bonds": "Al at 1.83, Al at 1.91, Al at 1.93, Al at 2.04 Å"}]}], "other_minima": [{"uncorrected_energy_over_this_in_hse06_ev": 0.09, "unpaired_electrons": 0}, {"uncorrected_energy_over_this_in_hse06_ev": 0.16, "unpaired_electrons": 0}], "unpaired_electrons_tried_in_either_method": [0, 2], "starts": {"HSE06": 5, "r²SCAN": 31}, "largest_force_ev_per_angstrom": 0.029, "relaxed_positions_of_atoms_that_moved_over_0.15_angstrom": {"Al2": [6.73, 7.39, 10.38], "Al7": [9.42, 10.05, 0.68], "Al8": [4.71, 8.7, 8.65], "Al9": [1.37, 7.68, 5.39], "Al15": [5.48, 8.33, 3.93], "Al16": [2.71, 3.89, 2.35], "Al17": [10.45, 10.24, 8.44], "Al18": [10.43, 4.99, 5.98], "Al19": [2.95, 6.96, 3.02], "Al21": [7.35, 10.15, 8.7], "Al24": [3.57, 5.95, 10.38], "Al25": [3.14, 4.98, 5.03], "Al26": [3.13, 3.41, 9.68], "Al28": [2.94, 1.06, 8.39], "Al29": [8.99, 5.15, 8.97], "Al32": [5.9, 4.99, 4.09], "Al33": [3.17, 6.57, 6.93], "Al34": [6.28, 10.29, 1.83], "Al36": [1.8, 8.66, 8.73], "Al38": [-0.75, 7.5, 10.41], "Al42": [7.96, 7.74, 2.35], "Al44": [-0.06, 8.26, 3.27], "O47": [6.79, 8.91, 2.95], "O48": [6.05, 1.58, 1.1], "O50": [3.0, 6.91, 5.06], "O51": [1.28, 7.23, 3.46], "O52": [3.35, 5.26, 3.24], "O55": [8.32, 0.11, 4.62], "O57": [8.12, 3.75, 8.43], "O58": [0.32, 8.82, 9.76], "O59": [2.04, 8.04, 7.07], "O60": [5.79, 6.69, 4.61], "O61": [8.61, 8.24, 0.69], "O62": [5.51, 9.18, 0.69], "O63": [3.88, 4.78, 8.9], "O65": [9.62, 6.84, 8.74], "O66": [9.94, 9.13, 7.07], "O69": [1.76, 2.4, 9.32], "O75": [8.91, 10.05, 9.42], "O76": [-0.03, 1.01, 0.44], "O77": [3.29, 8.78, 9.69], "O81": [6.83, 6.58, 1.67], "O83": [3.14, 4.28, 0.69], "O84": [3.11, 2.23, 6.96], "O85": [5.58, 9.04, 5.54], "O86": [4.03, 8.39, 2.99], "O88": [8.11, 0.23, 1.64], "O91": [-0.2, 6.29, 1.16], "O92": [7.72, 5.86, 10.05], "O93": [5.19, 6.59, 9.87], "O94": [4.24, 10.26, 7.76], "O95": [3.22, 7.02, 1.21], "O96": [9.0, 5.4, 6.91], "O99": [0.57, 3.95, 7.19], "O102": [9.17, 7.72, 3.52], "O103": [6.0, 4.15, 2.51], "O105": [4.15, 1.96, 9.47], "O107": [6.49, 8.66, 8.95], "Cl110": [1.67, 6.29, 9.19]}}]}